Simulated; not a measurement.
{"formula": "YFeSbO6", "space_group": "P312", "property": "electric field gradients and quadrupole couplings", "method": {"name": "r²SCAN+U (U = 2.5 eV on Fe)", "program": "dft", "known_error": "In our tests on 74 crystals, none a known magnet or with a U, 83 quadrupole couplings lay typically 10% from the measured ones, but small ones can be far off, and in four salts with nearly degenerate d orbitals Fe's Mössbauer splittings were mostly 1.6 to 3 times too large."}, "notes": ["The gradients are for atoms at rest. Vzz is the tensor's principal value of largest size. A coupling is the size of eQVzz/h, for the isotope's tabulated quadrupole moment Q (Stone, IAEA, INDC(NDS)-0833, 2021).", "Spin–orbit coupling is left out, which can move the gradients at and beside Sb. In our tests it moved some heavy elements' by next to nothing, and Bi's in Bi₂Se₃ by over half.", "The remaining notes are on the crystal's structure and ground state.", "In our tests on oxides, the gap in r²SCAN with a U missed measured ones by 0.5 eV on average, and was about as often too wide as too narrow.", "r²SCAN+U can choose the wrong magnetic order, or give one to a crystal that really has none."], "caution": "Some of these results are doubtful; see the notes after them.", "structure": {"cell": {"a": 5.123, "c": 4.897}, "sites": [["Y", "1a", 0, 0, 0], ["Fe", "1d", "1/3", "2/3", 0.5], ["Sb", "1f", "2/3", "1/3", 0.5], ["O", "6l", 0.0048, 0.3647, 0.279]], "relaxed_in": "r²SCAN+U (U = 2.5 eV on Fe)", "starting_structure": "a calculated one, made by putting other elements into a structure from the Materials Project or the Crystallography Open Database and relaxing it with the learned potential PET-OMat"}, "values": {"sites": {"Y": {"Vzz_1e21_V_per_m2": -4.09, "asymmetry": 0.88}, "Fe": {"Vzz_1e21_V_per_m2": -1.29, "asymmetry": 0.9}, "Sb": {"Vzz_1e21_V_per_m2": 7.63, "asymmetry": 0.07, "Vzz_axis": "at 83° to its shortest bond (to O)", "isotope": "121Sb", "quadrupole_coupling_size_MHz": 100, "highest_NQR_line_MHz": 30.0}, "O": {"Vzz_1e21_V_per_m2": -9.19, "asymmetry": 0.62, "isotope": "17O", "quadrupole_coupling_size_MHz": 5.69, "highest_NQR_line_MHz": 1.6}}}, "ground_state": {"method": "r²SCAN+U", "program": "dft", "energy_above_hull_meV_per_atom": 80, "magnetic_order": "ferromagnetic", "kind_of_order_is_decided_in_this_method": false}, "notes_on_the_results": {"notes": ["By Löwdin's projections, Sb's p orbital along the axis of Vzz holds 0.58 electrons, and the two across it 0.59 each on average. These counts move charge from anions to cations, so they compare only between sites with like neighbours, and to about 0.03 electron. In our tests an imbalance of under 0.2 electron followed the gradient poorly.", "The gradients are those of the magnetic state, whose order, uneven filling of the orbitals or slight distortion can give a site a gradient or an asymmetry that the structure's symmetry forbids. Where it makes a site's atoms differ, the largest is given. Vzz runs from −9.19 to +6.93 at O. An NQR line leaves out the hyperfine field of that order, which would split it.", "Where the asymmetry is near 1, Vzz's sign and axis say little.", "The remaining notes are on the crystal's structure and ground state.", "The magnetic order is undecided, since the lowest states are too close to rank with confidence.", "A distortion to a lower symmetry strains the crystal by up to 2.8% and shifts atoms by up to 0.08 Å, which is averaged out in the structure that is given.", "The electrons with a U may settle in several states, and this is the lowest that a search found in this cell."]}, "run_times": {"this_property": ["r²SCAN+U single point with electric field gradients (9 atoms, 360 k-points, spin-polarised): 23 s on 16 vCPUs (AMD EPYC).", "r²SCAN+U single point (9 atoms, 360 k-points, spin-polarised): 28 s on 16 vCPUs (AMD EPYC).", "Together these used 14 vCPU-minutes."]}}